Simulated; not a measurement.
{"formula": "C5H9GdN2O8", "space_group": "C222_1", "property": "electric field gradients and quadrupole couplings", "method": {"name": "r²SCAN+rVV10", "program": "dft", "known_error": "In our tests on 74 crystals, none a known magnet or with a U, 83 quadrupole couplings lay typically 10% from the measured ones, but small ones can be far off, and in four salts with nearly degenerate d orbitals Fe's Mössbauer splittings were mostly 1.6 to 3 times too large."}, "notes": ["The gradients are for atoms at rest. Vzz is the tensor's principal value of largest size. A coupling is the size of eQVzz/h, for the isotope's tabulated quadrupole moment Q (Stone, IAEA, INDC(NDS)-0833, 2021). A site's number counts its element's sites in the structure's order.", "Spin–orbit coupling is left out, which can move the gradients at and beside Gd. In our tests it moved some heavy elements' by next to nothing, and Bi's in Bi₂Se₃ by over half.", "The gradient at Gd is less sure than the known error says: in our tests on three metals, Gd's was 0.4 to 1.6 times the measured one.", "The gradients are those of the magnetic state, whose order, uneven filling of the orbitals or slight distortion can give a site a gradient or an asymmetry that the structure's symmetry forbids. Where it makes a site's atoms differ, the largest is given. An NQR line leaves out the hyperfine field of that order, which would split it.", "Our tests had no ²H, and no ¹⁴N in a molecule. Where water or a CH₃, NH₃ or NH₄ group turns, a measured coupling is an average, and can be far smaller.", "The remaining notes are on the crystal's structure and ground state.", "The gap in r²SCAN+rVV10 is typically 20 to 30% too narrow, by our tests.", "r²SCAN+rVV10 can choose the wrong magnetic order, or give one to a crystal that really has none."], "caution": "The crystal's structure or ground state is in some doubt; see the notes after the results.", "values": {"sites": {"N": {"Vzz_1e21_V_per_m2": -5.12, "asymmetry": 0.47, "Vzz_axis": "at 89° to the line to its nearest atom, an H", "isotope": "14N", "quadrupole_coupling_size_MHz": 2.53, "highest_NQR_line_MHz": 2.19}, "H1": {"Vzz_1e21_V_per_m2": 2.52, "asymmetry": 0.02, "isotope": "2H", "quadrupole_coupling_size_MHz": 0.174, "highest_NQR_line_MHz": 0.131}, "H2": {"Vzz_1e21_V_per_m2": 2.5, "asymmetry": 0.03, "isotope": "2H", "quadrupole_coupling_size_MHz": 0.173, "highest_NQR_line_MHz": 0.131}, "H3": {"Vzz_1e21_V_per_m2": 2.53, "asymmetry": 0.03, "isotope": "2H", "quadrupole_coupling_size_MHz": 0.175, "highest_NQR_line_MHz": 0.132}, "H4": {"Vzz_1e21_V_per_m2": 3.16, "asymmetry": 0.14, "isotope": "2H", "quadrupole_coupling_size_MHz": 0.218, "highest_NQR_line_MHz": 0.171}, "H5": {"Vzz_1e21_V_per_m2": 2.51, "asymmetry": 0.04, "isotope": "2H", "quadrupole_coupling_size_MHz": 0.174, "highest_NQR_line_MHz": 0.132}, "H6": {"Vzz_1e21_V_per_m2": 3.13, "asymmetry": 0.14, "isotope": "2H", "quadrupole_coupling_size_MHz": 0.216, "highest_NQR_line_MHz": 0.17}, "Gd": {"Vzz_1e21_V_per_m2": 9.36, "asymmetry": 0.62, "isotope": "155Gd", "quadrupole_coupling_size_MHz": 287, "highest_NQR_line_MHz": 153}, "C1": {"Vzz_1e21_V_per_m2": 4.27, "asymmetry": 0.45}, "C2": {"Vzz_1e21_V_per_m2": 4.3, "asymmetry": 0.61}, "C3": {"Vzz_1e21_V_per_m2": 4.29, "asymmetry": 0.43}, "C4": {"Vzz_1e21_V_per_m2": 4.15, "asymmetry": 0.4}, "O1": {"Vzz_1e21_V_per_m2": -13.1, "asymmetry": 0.48, "isotope": "17O", "quadrupole_coupling_size_MHz": 8.1, "highest_NQR_line_MHz": 2.33}, "O2": {"Vzz_1e21_V_per_m2": -11.8, "asymmetry": 0.54, "isotope": "17O", "quadrupole_coupling_size_MHz": 7.31, "highest_NQR_line_MHz": 2.09}, "O3": {"Vzz_1e21_V_per_m2": -12.0, "asymmetry": 0.53, "isotope": "17O", "quadrupole_coupling_size_MHz": 7.45, "highest_NQR_line_MHz": 2.13}, "O4": {"Vzz_1e21_V_per_m2": -12.3, "asymmetry": 0.55, "isotope": "17O", "quadrupole_coupling_size_MHz": 7.63, "highest_NQR_line_MHz": 2.17}}}, "structure": {"cell": {"a": 6.665, "b": 18.621, "c": 8.437}, "sites": [["N", "8c", 0.1391, 0.0605, 0.1672], ["H", "4a", 0.7402, 0, 0], ["H", "4b", 0, 0.1516, 0.25], ["H", "4b", 0, 0.8151, 0.25], ["H", "8c", 0.1572, 0.0061, 0.1726], ["H", "8c", 0.1863, 0.2114, 0.4556], ["H", "8c", 0.2352, 0.0909, 0.1013], ["Gd", "4b", 0, 0.3569, 0.25], ["C", "4a", 0.5745, 0, 0], ["C", "4b", 0, 0.0931, 0.25], ["C", "4b", 0, 0.8743, 0.25], ["C", "8c", 0.2264, 0.2574, 0.5321], ["O", "8c", 0.0155, 0.4498, 0.4317], ["O", "8c", 0.1637, 0.0942, 0.7249], ["O", "8c", 0.1764, 0.3188, 0.4859], ["O", "8c", 0.1808, 0.2551, 0.1585]], "relaxed_in": "r²SCAN+rVV10", "starting_structure": "a measured one from the Crystallography Open Database"}, "ground_state": {"method": "r²SCAN+rVV10", "program": "dft", "energy_above_hull_meV_per_atom": 129, "magnetic_order": "antiferromagnetic", "kind_of_order_is_decided_in_this_method": false}, "notes_on_the_results": {"notes": ["By Löwdin's projections, N's p orbital along the axis of Vzz holds 1.57 electrons, and the two across it 1.30 each on average. These counts move charge from anions to cations, so they compare only between sites with like neighbours, and to about 0.03 electron. In our tests such counts followed large changes of a gradient, but not always those of about 10%.", "The remaining notes are on the crystal's structure and ground state.", "The magnetic order is undecided, since the lowest states are too close to rank with confidence.", "The gap depends on the order: in r²SCAN+rVV10 and on the same k-points, another state, with a net moment of 7.0 μB per formula unit, has a gap that is 0.06 eV narrower."]}, "run_times": {"this_property": ["r²SCAN+rVV10 single point with electric field gradients (50 atoms, 72 k-points, spin-polarised): 2.0 min on 16 vCPUs (AMD EPYC).", "r²SCAN+rVV10 single point (50 atoms, 72 k-points, spin-polarised): 3.5 min on 16 vCPUs (AMD EPYC).", "Together these used 88 vCPU-minutes."]}}